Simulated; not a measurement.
{"formula": "Sc3Pd2", "space_group": "P4/mmm", "property": "Bader charges", "method": {"name": "r²SCAN, with Bader's analysis of an all-electron density by linearised augmented plane waves (LAPW), on the structure that was relaxed by PAW", "program": "The DFT code, after a first analysis in the DFT code", "known_error": "LAPW is used since a first analysis by PAW showed a very flat density between the atoms. There a small change of the density can create, remove or multiply the electrons outside the atoms, and the DFT code warns that even a small error or strain can change an atom's charge by over 1 e. We give no figure for LAPW's own error, and these values are for one functional, one volume and one k-mesh, and for its default basis. A larger basis can still change or remove a faint maximum."}, "notes": ["Sites are numbered by element in the order of the structure's list, and are given only where an element's atoms differ by 0.05 e or more.", "A Bader charge is not an oxidation state: in a salt it's usually smaller, and in an alloy it also counts how the atoms share the space.", "Our own script averages the atoms' charges, and gives any maximum of the density on a bond between two like atoms of a non-metal or metalloid to those atoms.", "Electrons between the atoms, as in an electride, count as an atom's unless the density has a maximum there.", "The remaining notes are on the crystal's structure and ground state.", "r²SCAN can give a metal moments that are too large, or that the real one lacks, and can choose the wrong order."], "values": {"mean_charges_e": {"Sc": 1.22, "Pd": -1.73}, "charges_of_unlike_sites_e": {"Sc1": 1.61, "Sc2": 0.39, "Sc3": 1.6, "Sc4": 1.06, "Pd1": -1.61, "Pd2": -1.85}, "mean_basin_volumes_Å3": {"Sc": 14.3, "Pd": 26.0}, "electrons_outside_the_atoms_per_formula_unit": 0.21}, "structure": {"cell": {"a": 3.302, "c": 17.754}, "sites": [["Sc", "1a", 0, 0, 0], ["Sc", "1d", 0.5, 0.5, 0.5], ["Sc", "2g", 0, 0, 0.1854], ["Sc", "2g", 0, 0, 0.369], ["Pd", "2h", 0.5, 0.5, 0.0937], ["Pd", "2h", 0.5, 0.5, 0.2788]], "relaxed_in": "r²SCAN", "starting_structure": "a calculated one from the Alexandria database"}, "ground_state": {"method": "r²SCAN", "program": "dft", "energy_above_hull_meV_per_atom": 49, "magnetic_order": "antiferromagnetic"}, "notes_on_the_results": {"notes": ["The density has maxima away from the nuclei, whose 0.21 electrons per formula unit belong to no atom.", "Those maxima are faint: on the way to a nearby nucleus the density falls by at most 0.16%. The charges of a formula unit's atoms add up to the electrons outside the atoms, and so depend on them too.", "Without the faint maxima, the charge of one of Sc's sites would be about 0.21 e lower, by a rough estimate that shares each maximum equally among its nearest atoms.", "No other run in this record confirms LAPW's figures.", "The LAPW run was spin-polarised, and its cell of 20 atoms ended with an absolute magnetisation of 5.01 μB, for the first analysis's 4.99."]}, "run_times": {"this_property": ["r²SCAN single point with Bader charges (20 atoms, 242 k-points, spin-polarised): 78 s on 16 vCPUs (AMD EPYC).", "r²SCAN all-electron LAPW single point with Bader charges (20 atoms, 242 k-points, spin-polarised): 10 min on 16 vCPUs (Intel Xeon).", "Together these used 3.0 vCPU-hours."]}}